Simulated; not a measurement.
{"material": "GaN with Ca on 16.7% of the cation sites and Si on 16.7% of the cation sites, as a (0001) film at +2% biaxial strain", "series": ["GaN with 8 X on cation sites and 8 Si on cation sites, in a cell of 48 formula units, as a film at +2% strain: the element X changes", "GaN with 8 Ca on cation sites and 8 X on cation sites, in a cell of 48 formula units, as a film at +2% strain: the element X changes", "GaN with n Ca on cation sites and n Si on cation sites, in a cell of 48 formula units, as a film at +2% strain: the number n changes", "GaN with 8 Ca on cation sites and 8 Si on cation sites, in a cell of 48 formula units, as a film: the strain changes"], "method": "Plane-wave PAW DFT in our DFT code, with static nuclei, in a neutral periodic cell of 48 formula units, Ga32Ca8Si8N48. Structures were searched with the learned potential PET-MAD, which also proposed the steps, and relaxed on r²SCAN+rVV10's forces at the k-point (¼, ¼, ¼). Values in r²SCAN, PBEsol and LDA are each relaxed again in that functional, on its own lattice, and HSE06's are single points on the r²SCAN+rVV10 structures. Energies, gaps and charges are taken on four k-points that include Γ, after a search for lower electronic states, which also tries spin in the main method, and in the others if the gap is narrow. A gap is between the last filled and the first empty level there, a defect's included. The smooth cutoff is centred at 570 eV, or 510 eV in HSE06. The film is a bulk cell with no surfaces, whose plane is held at this strain from the same composition's stress-free wurtzite phase (positive is tensile). Its height is free. The cations are in one fixed quasi-random arrangement. Coordinations are Hoppe's effective ones, with their weighted bond lengths. The dopants' and vacancies' sites aren't searched again in the reversed state, so it can differ in energy. Uniform reversal is a climbing elastic band on which the columns of atoms along c are held in step. The atoms are otherwise free. A barrier is its top over the starting state. That top wasn't tested for a second unstable direction, so a lower way may lie beside it. The polarisation is half the charge that a reversal moves along c, by Berry phases. Those phases, and the images' and the reversed state's energies, are at (¼, ¼, ¼). The steepest slope is the field along c at which the band's own path would run downhill throughout. Nothing is relaxed in a field, so it only estimates the intrinsic coercive field. Real films switch by nuclei and moving walls, at lower fields. The free path holds no atoms, and its barrier depends on the cell's size. It was searched with PET-MAD, on which its way between the saddles rests. The other methods have only the saddle that is highest in the main one.", "known_errors": ["The checks against measurements give mean differences, for r²SCAN+rVV10 unless another method is named. Our marks were set beforehand. A value's is in brackets, and changes between compositions or stresses have to be within 50% of their size, with 80% going the right way.", "The polarisation, against the remanent one of AlScN, AlBN, AlYN, AlGdN, GaScN and ZnMgO films: 7% off on 15 values (mark 10%); the changes are 37% off; 6 of 6 go the right way. This met our marks.", "The steepest slope of a uniform reversal's energy against its polarisation, in stress-free cells, against alloy films' coercive fields: 4.0 times as large on 9 values (mark 50%). This missed our marks. In clamped AlScN it's 6 times. Films switch by nuclei and moving walls.", "That slope's relative changes, against those of coercive fields: the changes are 39% off; 12 of 14 go the right way. This met our marks.", "Barriers have no measured values. Other dopants weren't checked, nor the effects of vacancies.", "VASP's r²SCAN+rVV10 differs by 1% on 6 barriers (of 228 meV per formula unit on average).", "In undoped crystals, on 24 barriers (of 409 meV per formula unit on average), the differences from the RPA are 3% for r²SCAN+rVV10, 4% for r²SCAN, 8% for PBEsol, 4% for LDA and 2% for HSE06.", "The free path is searched twice, the second time harder, and the lower sound one is kept. ", "Our DFT code warns that the Berry phases' mesh is coarse, but 2×2×4 k-points changed 7 polarisations by 0.2% at most.", "Another quasi-random arrangement of the dopants changed 12 uniform barriers by 4% on average, and 19 meV per formula unit at most."], "starting_state": {"r²SCAN+rVV10": {"a_A": 3.298, "c_A": 5.133, "c_over_a": 1.556, "mean_u": 0.386, "least_and_most_buckling_of_a_column_A": [0.19, 0.79], "volume_per_cation_site_A3": 24.17, "by_element": {"Ga": {"coordination": 3.8, "bond_A": 1.96, "bader_charge_e": 1.64}, "Ca": {"coordination": 4.1, "bond_A": 2.283, "bader_charge_e": 1.46}, "Si": {"coordination": 3.8, "bond_A": 1.786, "bader_charge_e": 3.11}, "N": {"coordination": 3.3, "bond_A": 1.918, "bader_charge_e": -1.85}}, "mean_stress_in_the_plane_GPa": 6.2}, "gap_eV": {"r²SCAN+rVV10": 1.66, "HSE06": 2.51}}, "uniform_reversal": {"by the layered hexagonal structure": {"motion": "Each buckled layer flattens, and buckles the other way.", "barrier_meV_per_formula_unit": {"r²SCAN+rVV10": 430.1, "r²SCAN": 432.4, "PBEsol": 396.7, "LDA": 407.3, "HSE06": 441.3}, "polarisation_uC_per_cm2": {"r²SCAN+rVV10": 119.8, "r²SCAN": 119.4, "PBEsol": 119.4, "LDA": 121.5}, "steepest_slope_as_a_field_there_and_back_MV_per_cm": {"r²SCAN+rVV10": [36.6, 38.0], "r²SCAN": [36.8, 38.7], "PBEsol": [33.6, 34.9], "LDA": [34.9, 35.9]}, "reversed_state's_energy_meV_per_formula_unit": {"r²SCAN+rVV10": 2.1, "r²SCAN": 2.7, "PBEsol": 1.9, "LDA": 1.4}, "r²SCAN+rVV10": {"anions'_mean_travel_against_the_cations_A": 1.172, "effective_charge_of_an_anion_over_that_travel_e": -3.08, "images": {"charge_switched_uC_per_cm2": [0.0, 3.6, 12.2, 29.1, 54.2, 86.3, 124.0, 161.9, 195.1, 218.6, 231.6, 237.1, 239.5], "energy_meV_per_formula_unit": [0.0, 9.7, 47.6, 134.3, 265.8, 382.7, 430.1, 375.9, 237.3, 107.5, 37.0, 8.9, 2.1], "largest_force_left_eV_per_A": 0.06}}, "top": {"r²SCAN+rVV10": {"a_A": 3.298, "c_A": 4.847, "c_over_a": 1.47, "mean_u": 0.5058, "least_and_most_buckling_of_a_column_A": [-0.05, 0.0], "volume_per_cation_site_A3": 22.83, "by_element": {"Ga": {"coordination": 3.4, "bond_A": 1.913, "bader_charge_e": 1.66}, "Ca": {"coordination": 4.5, "bond_A": 2.243, "bader_charge_e": 1.42}, "Si": {"coordination": 3.7, "bond_A": 1.768, "bader_charge_e": 3.09}, "N": {"coordination": 3.0, "bond_A": 1.883, "bader_charge_e": -1.86}}, "mean_stress_in_the_plane_GPa": -7.6}, "gap_eV": {"r²SCAN+rVV10": 1.55, "HSE06": 2.39}}}}, "lowest_free_path_found": {"search": "PET-MAD relaxed 10 paths, towards 1 reversed state. The one that was kept, by its r²SCAN+rVV10 top, began as the route by the layered hexagonal structure, taken by single columns. It has 22 high summits in PET-MAD, of which r²SCAN+rVV10 refined 1.", "barrier_meV_per_formula_unit": {"r²SCAN+rVV10": 78.8, "r²SCAN": 75.7, "PBEsol": 72.7, "LDA": 76.4, "HSE06": 75.7}, "r²SCAN+rVV10": {"barrier_eV_per_cell": 3.78, "barrier_over_the_lowest_uniform_one": 0.18, "columns_at_the_top": {"under a fifth of the way": 14, "on their way": 1, "over four fifths of the way": 9}}, "top": {"r²SCAN+rVV10": {"a_A": 3.298, "c_A": 5.164, "c_over_a": 1.566, "mean_u": 0.487, "least_and_most_buckling_of_a_column_A": [-0.8, 0.81], "volume_per_cation_site_A3": 24.32, "by_element": {"Ga": {"coordination": 3.8, "bond_A": 1.951, "bader_charge_e": 1.64}, "Ca": {"coordination": 4.1, "bond_A": 2.296, "bader_charge_e": 1.46}, "Si": {"coordination": 3.9, "bond_A": 1.796, "bader_charge_e": 3.1}, "N": {"coordination": 3.3, "bond_A": 1.917, "bader_charge_e": -1.85}}, "mean_stress_in_the_plane_GPa": 4.5}, "gap_eV": {"r²SCAN+rVV10": 1.64, "HSE06": 2.49}}}, "changes": {"from": "GaN with Ca on 16.7% of the cation sites and Si on 16.7% of the cation sites, as a (0001) film at 0% biaxial strain", "the barrier to uniform reversal by the layered hexagonal structure, in meV per formula unit": {"r²SCAN+rVV10": -77.3, "r²SCAN": -69.7, "PBEsol": -78.0, "LDA": -84.4, "HSE06": -73.0, "methods_agree_on_the_sign": "yes"}, "the barrier on the lowest free path found, in meV per formula unit": {"r²SCAN+rVV10": -9.8, "r²SCAN": -9.3, "PBEsol": -9.4, "LDA": -10.1, "HSE06": -9.1, "methods_agree_on_the_sign": "yes"}, "the polarisation that reverses by the layered hexagonal structure, in μC/cm²": {"r²SCAN+rVV10": -7.6, "r²SCAN": -7.3, "PBEsol": -7.6, "LDA": -8.1, "methods_agree_on_the_sign": "yes"}}, "r²SCAN+rVV10_structure_at_the_top_by_the_layered_hexagonal_structure": {"cell_A": [[9.894, 0.0, 0.0], [0.0, 11.424, 0.0], [0.0, 0.0, 9.694]], "fractional_positions": {"Ga": "0.0046 0.9972 0.9856; 0.1743 0.2520 0.9811; 0.0005 0.1634 0.2141; 0.9949 0.9969 0.4525; 0.1700 0.2530 0.4602; 0.9985 0.1670 0.7245; 0.1449 0.4160 0.7208; 0.9941 0.6681 0.2275; 0.1690 0.9080 0.2344; 0.0036 0.5005 0.4423; 0.9866 0.6611 0.7079; 0.1512 0.9121 0.6985; 0.3435 0.1628 0.2220; 0.5038 0.4182 0.2177; 0.4960 0.2634 0.5093; 0.3182 0.5019 0.9287; 0.4956 0.7324 0.9690; 0.5048 0.9104 0.2110; 0.5115 0.7430 0.4768; 0.5131 0.9095 0.7298; 0.8391 0.2579 0.9691; 0.6607 0.1796 0.2349; 0.6718 0.9997 0.4631; 0.8385 0.2459 0.4672; 0.6750 0.1666 0.7054; 0.8453 0.4140 0.7040; 0.6688 0.4883 0.9685; 0.8240 0.9199 0.1872; 0.6654 0.5004 0.4709; 0.8298 0.7589 0.4597; 0.6893 0.6690 0.7233; 0.8350 0.9244 0.7510", "Ca": "0.1884 0.4193 0.2227; 0.3211 0.9888 0.9715; 0.3380 0.9922 0.4677; 0.3259 0.1535 0.7185; 0.5058 0.4375 0.7235; 0.3255 0.6995 0.7147; 0.6500 0.0271 0.9766; 0.8303 0.7421 0.9734", "Si": "0.0040 0.4939 0.0063; 0.1591 0.7329 0.9675; 0.1568 0.7421 0.4605; 0.5018 0.2657 0.9326; 0.3477 0.6637 0.2395; 0.3248 0.5057 0.5130; 0.8289 0.4148 0.2346; 0.6620 0.6574 0.2215", "N": "0.9981 0.9931 0.2130; 0.1713 0.2307 0.2144; 0.0047 0.1644 0.4581; 0.1748 0.4285 0.4700; 0.0023 0.0055 0.7307; 0.1461 0.2593 0.7319; 0.0028 0.1680 0.9860; 0.1537 0.4213 0.9764; 0.9761 0.4966 0.2135; 0.1878 0.7304 0.2653; 0.9991 0.6663 0.4424; 0.1444 0.8923 0.4476; 0.9921 0.5048 0.7421; 0.1266 0.7549 0.6715; 0.0284 0.6424 0.9987; 0.1384 0.8733 0.9918; 0.3348 0.9942 0.2189; 0.4978 0.2584 0.2222; 0.3367 0.1847 0.4756; 0.4831 0.4354 0.4836; 0.3306 0.9539 0.7208; 0.5182 0.2501 0.7302; 0.3561 0.1907 0.9703; 0.4891 0.4183 0.9626; 0.3672 0.5229 0.2384; 0.4989 0.7367 0.2342; 0.3234 0.6602 0.4797; 0.5257 0.9002 0.4560; 0.3004 0.5051 0.7093; 0.5337 0.7460 0.7225; 0.3125 0.6655 0.9788; 0.5060 0.8878 0.9912; 0.6669 0.0115 0.2275; 0.8338 0.2627 0.2275; 0.6642 0.1741 0.4730; 0.8378 0.4157 0.4487; 0.6695 0.0037 0.7163; 0.8372 0.2524 0.7142; 0.6585 0.2205 0.9765; 0.8476 0.4253 0.9961; 0.6781 0.4939 0.2354; 0.8172 0.7471 0.2182; 0.6732 0.6609 0.4253; 0.8352 0.9198 0.4739; 0.7012 0.5122 0.7100; 0.8393 0.7589 0.7157; 0.6415 0.6409 0.0253; 0.8379 0.9310 0.9703"}}, "run_times": ["one route's r²SCAN+rVV10 relaxations and elastic bands in our DFT code, with starts and steps from PET-MAD (96 atoms): 1,058 s on 8 vCPUs (AMD EPYC 9755).", "a search for paths with PET-MAD, and its r²SCAN+rVV10 saddles in our DFT code, 2 runs (96 atoms): 2,723 to 7,915 s each on 16 vCPUs (AMD EPYC 9755, Intel Xeon 6975P-C).", "r²SCAN+rVV10 single points in our DFT code, with a search for lower electronic states and Bader charges (96 atoms): 409 s on 8 vCPUs (AMD EPYC 9755).", "the phases, bands and saddle relaxed again in r²SCAN, in our DFT code, with steps from PET-MAD (96 atoms): 850 s on 8 vCPUs (AMD EPYC 9755).", "r²SCAN single points in our DFT code, with a search for lower electronic states (96 atoms): 106 s on 8 vCPUs (AMD EPYC 9755).", "the phases, bands and saddle relaxed again in PBEsol, in our DFT code, with steps from PET-MAD (96 atoms): 642 s on 8 vCPUs (AMD EPYC 9755).", "PBEsol single points in our DFT code, with a search for lower electronic states (96 atoms): 77 s on 8 vCPUs (AMD EPYC 9755).", "the phases, bands and saddle relaxed again in LDA, in our DFT code, with steps from PET-MAD (96 atoms): 621 s on 8 vCPUs (AMD EPYC 9755).", "LDA single points in our DFT code, with a search for lower electronic states (96 atoms): 71 s on 8 vCPUs (AMD EPYC 9755).", "HSE06 single points in our DFT code, with a search for lower electronic states (96 atoms): 29 s on one H100.", "r²SCAN+rVV10 single points in our DFT code, with a search for lower electronic states and Berry phases (96 atoms): 259 s on 8 vCPUs (AMD EPYC 9755).", "r²SCAN single points in our DFT code, with a search for lower electronic states and Berry phases (96 atoms): 242 s on 8 vCPUs (AMD EPYC 9755).", "PBEsol single points in our DFT code, with a search for lower electronic states and Berry phases (96 atoms): 181 s on 8 vCPUs (AMD EPYC 9755).", "LDA single points in our DFT code, with a search for lower electronic states and Berry phases (96 atoms): 134 s on 8 vCPUs (AMD EPYC 9755)."]}